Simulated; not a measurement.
{"formula": "Cs2Mg3MoF12", "space_group": "C2/m", "property": "band gap", "method": {"name": "HSE06, without phonons or spin–orbit coupling", "program": "dft", "known_error": "In our one test on a magnet of a 4d or 5d metal HSE06's gap was about 2 eV wider than the measured one, and in 44 magnetic insulators of 3d metals it missed by 0.7 eV on average."}, "notes": ["An atomic sphere holds only a third to three quarters of a 4d or 5d ion's spin.", "Coordinates of k are in the reciprocal axes of the conventional cell.", "The remaining notes are on the crystal's structure and ground state.", "The gap in r²SCAN+U may be too narrow, but a U on Mo or W can also open a gap in a crystal that is really a metal.", "r²SCAN+U can choose the wrong magnetic order, or give one to a crystal that really has none.", "With a U, an order of the d orbitals can distort a crystal far more than it really does."], "caution": "The crystal's structure or ground state is in some doubt; see the notes after the results.", "structure": {"cell": {"a": 12.708, "b": 7.293, "c": 7.489, "beta": 124.67}, "sites": [["Cs", "4i", 0.3921, 0, 0.6843], ["Mg", "2a", 0, 0, 0], ["Mg", "4e", 0.25, 0.25, 0], ["Mo", "2c", 0, 0, 0.5], ["F", "4i", 0.0747, 0, 0.3266], ["F", "4i", 0.3128, 0, 0.0578], ["F", "8j", 0.1188, 0.1933, 0.0471], ["F", "8j", 0.1253, 0.1908, 0.671]], "relaxed_in": "r²SCAN+U (U = 2.7 eV on Mo)", "starting_structure": "a calculated one from the Alexandria database"}, "values": {"band_gap_eV": 2.36, "gap_type": "direct", "valence_top_at": "zone-boundary point k = (1, 0, 0)", "conduction_bottom_at": "zone-boundary point k = (1, 0, 0)", "least_direct_gap_eV": 2.36, "sizes_of_the_largest_moments_within_atomic_spheres_μB": {"Mo": 1.1}}, "ground_state": {"method": "r²SCAN+U", "program": "dft", "energy_above_hull_meV_per_atom": 36, "band_gap_eV": 2.02, "magnetic_order": "ferromagnetic", "kind_of_order_is_decided_in_this_method": false}, "notes_on_the_results": {"notes": ["Both edges belong to the majority spin.", "The valence bands are as high at Γ, to within 0.01 eV.", "The remaining notes are on the crystal's structure and ground state.", "The crystal's relaxation began in space group R-3m with 18 atoms in the primitive cell, and didn't keep that symmetry.", "The magnetic order is undecided, since the lowest states are too close to rank with confidence. The spins lie 7.3 Å or more apart and hardly couple, so they would be paramagnetic at all but the lowest temperatures."]}, "run_times": {"this_property": ["HSE06 single point with band energies, 2 runs (18 atoms, 3×3×3 k-mesh, bands at 5 k-points, spin-polarised): 45 to 60 s each on 16 vCPUs (Intel Xeon).", "PBEsol+U single point, 2 runs (18 atoms, 2×2×2 k-mesh, spin-polarised): 11 s each on 4 vCPUs (Intel Xeon).", "PBEsol+U search for the lowest filling of the orbitals (18 atoms, 2×2×2 k-mesh, spin-polarised, light settings): 95 s on 4 vCPUs (Intel Xeon).", "Together these used 36 vCPU-minutes."]}}